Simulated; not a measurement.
{"subject": "Diffusion of one S adatom on Co(0001)", "series": ["Adatoms on Co(0001), in which the adatom changes", "S adatoms on metals' close-packed faces, in which the substrate's metal changes"], "substrate": "The cell has Co₆₄ and one adatom, in 10.06 × 10.06 Å at 60°, and is 22.0 Å high. It was cut from the hcp crystal (a = 2.516 Å in RPBE, and r²SCAN+rVV10's c/a of 1.626), with close-packed rows along x, and its lowest 32 atoms are held. In RPBE the slab's moments of over 0.3 μB are all parallel. The clean slab was relaxed in each semilocal method, also from one random shake, which found nothing lower by over 0.02 eV. No other reconstruction was tried, whatever the real face does.", "method": {"RPBE": "Plane-wave PAW in the DFT code, with a cutoff of 420 eV (the middle of a smooth one), 3 × 3 k-points centred on Γ, Gaussian smearing of 0.15 eV extrapolated to zero, and a dipole correction. Spin is collinear, with a free moment. Each site and saddle is converged to 0.03 eV/Å on DFT's own forces, and each saddle's DFT curvature along its path is negative or nearly zero, unless a doubt says otherwise. Forces had an SCF tolerance of 1e-6 eV an atom, which is looser than the default. Each energy had the default, and the program's search for lower electronic states. In a magnetic slab that search keeps the order of the slab's moments.", "r²SCAN+rVV10": "Converged in the same way at its own lattice constant (-2.1%), with a cutoff of 510 eV. Its points began at RPBE's, and it had no search of its own for other sites or paths.", "search": "The learned potential PET-OMat-S v1.0.0, corrected to this case's 12 RPBE points, proposed the structures. From 6 unlike places it found 2 sites and traced 1 path between sites. Exchange with the surface's atoms isn't covered. Every energy here is DFT's, but which sites a saddle joins, and the stability of each point in other directions, rest on that corrected potential.", "left_out": "The energies have no zero-point or thermal part, and no spin–orbit coupling. The cell is neutral, and the surface has no defects but those named."}, "known_errors": ["Against 87 measured barriers on flat faces, mostly of metals, r²SCAN+rVV10's median error is 26% (0.08 eV), more often too high than too low, which misses our mark of 20%. Between cases that share an adatom or a substrate and differ by over 0.1 eV, it has the right order in 169 of 186 pairs, with a mean error of 47% of the mean difference. The measurements have errors too, and those of different laboratories sometimes differ severalfold. On the 67 that all three have, the median errors are 25% in r²SCAN+rVV10, 26% in PBEsol and 19% in RPBE.", "Against 26 measured adsorption energies of metal atoms, nearly all on metals, r²SCAN+rVV10's median error is 26% (0.53 eV; always guessing the measured median gives 15%), and it binds too strongly in 21. That misses our mark of 10%.", "A harder search from other starts, begun on another potential, was made for 24 random cases of this sort. It changed none of 31 barriers by over 0.03 eV, and 2 more had a value in only one of the searches. Rearranged structures are only met by chance, and it met one over 0.1 eV below the usual search's lowest in 1 of those cases. In one its lowest site was 1.6 eV (20%) higher.", "In 15 random cases on flat metals, two more layers with a finer k-mesh and more vacuum changed barriers by a mean of 0.01 eV (2% of their mean size) and at most 0.03 eV, and adsorption energies by a mean of 0.04 eV (1% or less of their mean size) and at most 0.14 eV. In 1 case the larger cell gave no barrier. In one more the two cells' lowest sites were unlike structures, 2.8 eV apart.", "In 11 random cases on flat metals, a wider cell changed barriers by a mean of 0.01 eV (3% of their mean size) and at most 0.07 eV, and adsorption energies by a mean of 0.04 eV (1% of their mean size) and at most 0.11 eV. In one more the two cells' lowest sites were unlike structures, 1.1 eV apart."], "meanings": "An adsorption energy is from the clean slab and the free atom, and is negative where the atom binds. A barrier for hopping is the highest saddle on the lowest route that was found from the adatom's lowest site to a copy of it, less that site's energy. A structure counts as rearranged, and not as a site, if an atom of the slab has left its place, or if the adatom lies over 2 Å below where it would touch the slab from above (by covalent radii).", "energies_eV": {"barrier for hopping, in the easiest direction": {"RPBE": 0.204, "r²SCAN+rVV10": 0.15}, "adsorption energy": {"RPBE": -4.729, "r²SCAN+rVV10": -5.325}}, "rates_per_second": {"about": "At 25, 100, 250 and 400 °C, for crossing one copy of that saddle from the site that its barrier counts from, by transition-state theory with no tunnelling or recrossing. Every method takes RPBE's prefactors, which treat the adatom alone, on a held slab, as a quantum harmonic oscillator. The prefactors haven't been checked against measurements, and an error of 0.1 eV in a barrier changes a rate 49-fold at 25 °C and 5.6-fold at 400 °C.", "hopping, in the easiest direction": {"prefactor": "4.3e12, 4.3e12, 4.3e12, 4.3e12 (from vibrations of 5.6, 5.6 and 9.4 THz at the site, and 7.1 and 9.6 THz across the saddle)", "note": "The barrier is under 3 kT from 400 °C in r²SCAN+rVV10. The motion is then no longer by separate hops, and the rate is only a scale.", "RPBE": "1.5e9, 7.6e9, 4.7e10, 1.3e11", "r²SCAN+rVV10": "1.3e10, 4.1e10, 1.5e11, 3.2e11"}}, "routes_in_RPBE": {"barrier for hopping, in the easiest direction": "Routes of this height span the whole plane. On the corrected potential one of them has 2 moves, of 1.5 and 1.5 Å, and advances by (-1.3, -2.2) Å."}, "sites_and_saddles_in_RPBE": {"lowest site": {"place": "an hcp hollow (above an atom of the second layer)", "nearest_neighbours_A": "3 Co at 2.21", "height_over_the_clean_slab's_outermost_atom_A": 1.66, "most_displaced_atom_of_the_slab": "Co, by 0.08 Å", "adatom's_Bader_charge_e": -0.61, "adatom's_Hirshfeld_moment_muB_along_the_top_layer's": 0.08, "change_in_the_work_function_eV": 0.15, "atoms_around_the_adatom_A": "S 0.00 0.00 0.00; Co 1.31 -0.76 -1.60; Co 0.00 1.51 -1.60; Co -1.31 -0.76 -1.60; Co 2.53 1.46 -1.66; Co -2.53 1.46 -1.66; Co 0.00 -2.92 -1.66; Co 0.00 0.00 -3.60; Co 1.26 3.64 -1.67; Co -3.78 -0.73 -1.67; Co -1.26 3.64 -1.67; Co 3.78 -0.73 -1.67; Co -2.52 -2.91 -1.67; Co 2.52 -2.91 -1.67"}, "saddle of the hop": {"energy_over_the_lowest_site_eV": 0.204, "place": "a bridge", "nearest_neighbours_A": "2 Co at 2.16", "height_over_the_clean_slab's_outermost_atom_A": 1.68, "most_displaced_atom_of_the_slab": "Co, by 0.12 Å", "adatom's_Bader_charge_e": -0.62, "adatom's_Hirshfeld_moment_muB_along_the_top_layer's": 0.12, "change_in_the_work_function_eV": 0.13, "adatom's_rough_share_of_the_motion_along_the_path": 0.9, "atoms_around_the_adatom_A": "S 0.00 0.00 0.00; Co 1.37 -0.03 -1.66; Co -1.37 -0.03 -1.66; Co 0.00 2.13 -1.59; Co 0.00 -2.14 -1.58; Co 0.00 0.70 -3.62; Co 2.54 2.18 -1.69; Co -2.54 2.18 -1.69; Co 2.54 -2.21 -1.70; Co -2.54 -2.21 -1.70; Co -1.25 -1.47 -3.63; Co 1.25 -1.47 -3.63; Co 3.79 -0.02 -1.70; Co -3.79 -0.02 -1.70"}, "other site 1": {"energy_over_the_lowest_site_eV": 0.039, "place": "an fcc hollow (above no atom of the second layer)", "nearest_neighbours_A": "3 Co at 2.21", "height_over_the_clean_slab's_outermost_atom_A": 1.7, "most_displaced_atom_of_the_slab": "Co, by 0.08 Å", "adatom's_Bader_charge_e": -0.61, "adatom's_Hirshfeld_moment_muB_along_the_top_layer's": 0.08, "change_in_the_work_function_eV": 0.16, "atoms_around_the_adatom_A": "S 0.00 0.00 0.00; Co 1.29 0.74 -1.63; Co -1.29 0.74 -1.63; Co 0.00 -1.49 -1.63; Co 0.00 2.93 -1.70; Co 2.54 -1.46 -1.70; Co -2.54 -1.46 -1.70; Co 0.00 1.44 -3.64; Co -1.25 -0.72 -3.64; Co 1.25 -0.72 -3.64"}}, "clean_surface": {"work_function_eV": {"RPBE": 4.75, "r²SCAN+rVV10": 5.11}, "top_layer's_d_band_centre_from_the_Fermi_level_eV": {"RPBE": {"Co": -1.36}}, "largest_Hirshfeld_moment_of_an_atom_muB": {"RPBE": 1.77, "r²SCAN+rVV10": 1.87}}, "free_atom": {"moment_muB": {"RPBE": 2.0, "r²SCAN+rVV10": 2.0}}, "run_times": ["r²SCAN+rVV10 relaxation of a bulk metal in the DFT code (2 atoms): 14 s on 8 vCPUs (AMD EPYC).", "r²SCAN+rVV10 relaxation of a clean slab (64 atoms): 1,000 s on 16 vCPUs (AMD EPYC).", "RPBE relaxation of a bulk metal in the DFT code (2 atoms): 13 s on 8 vCPUs (AMD EPYC).", "RPBE relaxation of a clean slab, 2 runs (64 atoms): 28 to 134 s each on 16 vCPUs (AMD EPYC).", "search for sites and paths on the learned potential PET-OMat-S v1.0.0 (65 atoms): 42 s on 8 vCPUs (Intel Xeon).", "RPBE single points that steer the search in the DFT code, 3 runs (65 atoms): 65 to 194 s each on 16 vCPUs (Intel Xeon, Intel Xeon 6975P-C).", "search for sites and paths on the learned potential PET-OMat-S v1.0.0, corrected to the DFT points so far, 2 runs (65 atoms): 78 to 94 s each on 8 vCPUs (AMD EPYC).", "RPBE points that settle a minimum, and its search for lower states, in the DFT code, 2 runs (65 atoms): 199 to 362 s each on 16 vCPUs (AMD EPYC 9755, Intel Xeon).", "RPBE points that settle a saddle, and its search for lower states, in the DFT code (65 atoms): 208 s on 16 vCPUs (AMD EPYC).", "RPBE single point of a clean slab, with the search for lower states, in the DFT code (64 atoms): 142 s on 16 vCPUs (AMD EPYC).", "RPBE states of a free atom in the DFT code (1 atoms): 31 s on 8 vCPUs (AMD EPYC).", "RPBE single points for the adatom's vibrations in the DFT code, 2 runs (65 atoms): 358 to 383 s each on 16 vCPUs (Intel Xeon 6975P-C).", "r²SCAN+rVV10 single point of a clean slab, with the search for lower states, in the DFT code (64 atoms): 250 s on 16 vCPUs (AMD EPYC).", "r²SCAN+rVV10 states of a free atom in the DFT code (1 atoms): 369 s on 8 vCPUs (AMD EPYC).", "r²SCAN+rVV10 points that settle a minimum, and its search for lower states, in the DFT code, 2 runs (65 atoms): 652 to 981 s each on 16 vCPUs (Intel Xeon, Intel Xeon 6975P-C).", "r²SCAN+rVV10 points that settle a saddle, and its search for lower states, in the DFT code (65 atoms): 438 s on 16 vCPUs (AMD EPYC)."]}